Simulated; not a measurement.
{"formula": "Cs2VBr4", "space_group": "I4/mmm", "property": "band gap", "method": {"name": "HSE06, without phonons or spin–orbit coupling", "program": "dft", "known_error": "In our tests on 44 magnetic insulators of 3d metals, HSE06 missed the measured gap, mostly an edge of absorption, by 0.7 eV on average, and was usually too wide."}, "notes": ["Whether the gap is direct is judged in the zone of the magnetic cell, which is twice as large as the crystal's primitive cell and folds its bands.", "Excitations within a partly filled d shell can absorb light far below this gap.", "The remaining notes are on the crystal's structure and ground state.", "r²SCAN+U+rVV10 can choose the wrong magnetic order, or give one to a crystal that really has none."], "values": {"band_gap_eV": 3.79, "gap_type": "direct", "least_direct_gap_eV": 3.79, "sizes_of_the_largest_moments_within_atomic_spheres_μB": {"V": 2.61}}, "structure": {"cell": {"a": 5.315, "c": 17.538}, "sites": [["Cs", "4e", 0, 0, 0.3567], ["V", "2a", 0, 0, 0], ["Br", "4c", 0, 0.5, 0], ["Br", "4e", 0, 0, 0.1522]], "relaxed_in": "r²SCAN+U+rVV10 (U = 1 eV on V)", "starting_structure": "a calculated one from the Alexandria database"}, "ground_state": {"method": "r²SCAN+U+rVV10", "program": "dft", "energy_above_hull_meV_per_atom": 38, "band_gap_eV": 2.78, "magnetic_order": "antiferromagnetic"}, "run_times": {"this_property": ["HSE06 single point with band energies (14 atoms, 3×3×3 k-mesh, bands at 5 k-points, spin-polarised): 51 s on 16 vCPUs (Intel Xeon)."]}}